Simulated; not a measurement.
{"formula": "CrPaS4", "space_group": "C2/c", "property": "relaxed structure and formation energy", "method": {"name": "r²SCAN", "program": "dft", "known_error": "On compounds of Pa to Cm in our tests, with or without rVV10, it missed over 50 measured formation enthalpies by 0.07 to 0.08 eV per atom and 147 volumes by 2.2% on average. Its competing phases and elements may have used any of our builds. Put on one zero, their energies agreed within 0.13 meV per atom in nine of ten, but about one magnetic run in fifty ended in another state."}, "notes": ["A learned potential took the relaxation's first steps, and DFT finished it. No distortion of lower symmetry was looked for, except any that an order of spins or orbitals brings, so the crystal may be unstable against one.", "The values with spin–orbit coupling rest on a further run, with no atom moved and the spins started along c. All the others leave it out. With Pa to Cm we haven't tested the coupling's effect on the formation energy against measurement, and it can differ much between functionals and between programs.", "The hull is built from a list of measured and predicted phases of these elements, in the same method. Most of those were relaxed by a learned potential and then loosely by DFT, which in a few left the potential's cell as it was.", "In our tests the cohesive energies of 22 transition metals missed by 0.4 eV per atom on average, and a compound carries its elements' errors in proportion.", "In our tests the cohesive energies of Th to Cm missed by up to 1 eV per atom.", "A label such as S1 counts that element's sites, in the structure's order.", "Our list of phases has no other structure of this formula, so none was compared.", "Few compounds of Pa have been made, so a missing competing phase is likelier than usual.", "Protactinium has no stable isotope, so this crystal is radioactive.", "r²SCAN can choose the wrong magnetic order, or give one to a crystal that really has none."], "caution": "Some of these results are doubtful; see the notes after them.", "structure": {"cell": {"a": 7.357, "b": 14.195, "c": 6.295, "beta": 122.31}, "sites": [["Cr", "4e", 0, 0.0651, 0.25], ["Pa", "4e", 0, 0.3316, 0.25], ["S", "8f", 0.2093, 0.0542, 0.7034], ["S", "8f", 0.236, 0.1854, 0.255]], "relaxed_in": "r²SCAN", "before_relaxation": {"source": "a calculated one from the Alexandria database", "space_group": "C2/c", "cell": {"a": 7.388, "b": 14.112, "c": 6.345, "beta": 122.74}, "sites": [["Cr", "4e", 0, 0.0664, 0.25], ["Pa", "4e", 0, 0.3323, 0.25], ["S", "8f", 0.2066, 0.0532, 0.7001], ["S", "8f", 0.2361, 0.1859, 0.2556]]}}, "values": {"formation_energy_eV_per_atom": -1.417, "energy_above_hull_meV_per_atom": 48, "cohesive_energy_eV_per_atom": 5.03, "band_gap_eV": 1.17, "gap_is_direct": false, "least_direct_gap_eV": 1.25, "density_g_per_cm3": 4.92, "volume_Å3_per_atom": 23.15, "magnetic_order": "ferromagnetic", "kind_of_order_is_decided_in_this_method": true, "net_moment_μB_per_formula_unit": 3.0, "formation_energy_with_spin_orbit_eV_per_atom": -1.427, "band_gap_with_spin_orbit_eV": 1.08, "dimensions_of_bonding": 3, "is_polar": false, "nearest_neighbours_Å": {"Cr–S": 2.41, "Pa–S": 2.57}, "neighbours": {"Cr": "6 S (2 at 2.41 and 4 at 2.42 Å) [CrS₆ octahedron, angles 82 to 93°]", "Pa": "6 S (2 at 2.57, 2 at 2.66 and 2 at 2.70 Å) [PaS₆ octahedron, angles 79 to 103°]", "S1": "2 Cr at 2.41 and 2.42 Å and 1 Pa at 2.57 Å", "S2": "1 Cr at 2.42 Å and 2 Pa at 2.66 and 2.70 Å"}, "shortest_distances_of_other_pairs_Å": {"Cr–Pa": 3.63, "Cr–Cr": 3.65}, "lowest_mixture_of_other_formulas": [{"formula": "Pa2S5", "space_group": "C2/c", "share_of_atoms": 0.583, "formation_energy_eV_per_atom": -1.766, "structure_is_from": "Alexandria"}, {"formula": "Cr2S3", "space_group": "R-3", "share_of_atoms": 0.417, "formation_energy_eV_per_atom": -1.044, "structure_is_from": "the Materials Project"}], "energy_above_that_mixture_meV_per_atom": 48}, "notes_on_the_results": {"notes": ["Through its 6 S, Cr shares edges with 2 Cr and 3 Pa, and corners with 2 Pa. Through its 6 S, Pa shares edges with 3 Cr and 2 Pa, and corners with 2 Cr.", "The formation energy is relative to antiferromagnetic bcc Cr, tetragonal Pa and orthorhombic S₈.", "The band gap is indirect, from a point near k = (0.29, 1, −0.44) to a point near k = (0.46, 0, −0.57). At their nearest, the two edges' k-points lie 0.26 Å⁻¹ apart. Both edges of the gap belong to the majority spin. The least direct gap within one spin lies at a point near k = (0.56, 0, −0.58). Here k is in the reciprocal axes of the conventional cell.", "Without a U, the gap in r²SCAN of a compound with moments on an open d shell can be several times too narrow."]}, "run_times": {"relaxation_and_ground_state": ["The learned potential PET-OMat, first guess at the structure, which DFT may not use (12 atoms): 9 s on 4 vCPUs (AMD EPYC).", "r²SCAN single point, 9 runs: from 13 s (12 atoms, 24 k-points, light settings) to 42 s (24 atoms, 12 k-points, spin-polarised, light settings) on 4 vCPUs (Intel Xeon), summing to 4.4 min.", "r²SCAN single point, 10 runs (spin-polarised): from 9 s (24 atoms, 16 k-points, light settings) to 36 s (48 atoms, 48 k-points) on 16 vCPUs, summing to 3.5 min.", "r²SCAN relaxation (12 atoms, 40 k-points, spin-polarised, 6 steps): 25 s on 16 vCPUs (Intel Xeon).", "r²SCAN single point with band energies, 2 runs (12 atoms, 192 k-points, spin-polarised): 23 s (bands at 81 k-points) and 25 s (bands at 21 k-points) on 16 vCPUs (Intel Xeon).", "r²SCAN single point with band energies (12 atoms, 24 k-points, bands at 19 k-points, spin-polarised): 42 s on 4 vCPUs (Intel Xeon).", "r²SCAN+SOC single point with band energies (12 atoms, 24 k-points, bands at 19 k-points): 30 s on 16 vCPUs (Intel Xeon).", "Together these used 1.7 vCPU-hours."]}}